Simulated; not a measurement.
{"formula": "Cs2Ac2PaSe6", "space_group": "C2/m", "property": "Bader charges", "method": {"name": "r²SCAN+rVV10, with Bader's analysis of the density", "program": "our DFT code", "known_error": "In our tests on over 100 crystals, our DFT code's and VASP's mean charges of an element differed by 0.01 e in the median, and by about 0.3 e at most, in perchlorates, where our DFT code's match a calculation with all the electrons."}, "notes": ["A Bader charge is not an oxidation state: in a salt it's usually smaller, and in an alloy it also counts how the atoms share the space.", "Our own script averages the atoms' charges, and gives any maximum of the density on a bond between two like atoms of a non-metal or metalloid to those atoms.", "The values leave out spin–orbit coupling.", "The remaining notes are on the crystal's structure and ground state.", "Few compounds of Pa have been made, so a missing competing phase is likelier than usual.", "A partly filled 5f shell has several states in r²SCAN, and a calculation can end in one that is up to 0.1 eV per atom above the lowest, with another gap and another ranking of the magnetic orders.", "r²SCAN puts the filled 5f levels of protactinium too high and the empty ones too low, so the real gap may be much wider than r²SCAN's.", "With spin–orbit coupling a gap in r²SCAN+rVV10 is usually too narrow, so it needn't be nearer the real one than the gap without.", "r²SCAN+rVV10 can choose the wrong magnetic order, or give one to a crystal that really has none."], "caution": "The crystal's structure or ground state is in some doubt; see the notes after the results.", "values": {"mean_charges_e": {"Cs": 0.8, "Ac": 2.0, "Pa": 2.13, "Se": -1.29}, "mean_basin_volumes_Å3": {"Cs": 40.2, "Ac": 26.3, "Pa": 21.8, "Se": 41.9}}, "structure": {"cell": {"a": 7.766, "b": 13.306, "c": 8.828, "beta": 107.32}, "sites": [["Cs", "4g", 0, 0.1715, 0], ["Ac", "4h", 0, 0.3343, 0.5], ["Pa", "2c", 0, 0, 0.5], ["Se", "4i", 0.2434, 0, 0.3094], ["Se", "8j", 0.2204, 0.1566, 0.6903]], "relaxed_in": "r²SCAN+rVV10", "starting_structure": "a calculated one from the Alexandria database"}, "ground_state": {"method": "r²SCAN+rVV10", "program": "our DFT code", "energy_above_hull_meV_per_atom": 43, "magnetic_order": "ferromagnetic", "kind_of_order_is_decided_in_this_method": false}, "notes_on_the_results": {"notes": ["The basins leave out 7% of the cell, where the density is under 0.001 electrons per bohr³.", "The remaining notes are on the crystal's structure and ground state.", "The ground state's moments on protactinium are the spins alone, without the orbital moments that spin–orbit coupling brings. The real moments on protactinium, and their order, may be quite different, or they may vanish.", "The magnetic order is undecided, since the lowest states are too close to rank with confidence. The spins lie 7.7 Å or more apart and hardly couple, so they would be paramagnetic at all but the lowest temperatures."]}, "run_times": {"this_property": ["Our DFT code, r²SCAN+rVV10 single point with Bader charges (11 atoms, 100 k-points, spin-polarised): 2.0 min on 16 vCPUs (Intel Xeon)."]}}